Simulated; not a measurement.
{"formula": "AgCrIrO6", "space_group": "P-31c", "property": "plasma frequency and Fermi velocity", "method": {"name": "r²SCAN", "program": "The DFT code and BoltzTraP2 26.3.1", "known_error": "In our tests on 28 metals, its plasma frequencies missed the measured ones by 13% in the median and were mostly too high, most of all in the magnets Fe and FeSn, at 1.7 and 2.6 times the measured."}, "notes": ["BoltzTraP2 interpolated the bands from 1089 irreducible k-points. The sums over the Fermi surface are at 300 K, without spin–orbit coupling, averaged over magnetic domains. The plasma frequency is Drude's, unscreened. All electrons are taken to have one mean free path λ, which isn't calculated. Correlations that make electrons heavier are left out.", "These are the figures of the magnetic order that is given, and can change much with that order.", "The remaining notes are on the crystal's structure and ground state.", "Without a U, r²SCAN can turn an insulating oxide or halide with moments into a metal.", "The magnetic orders were compared without spin–orbit coupling, which is strong on Ir, and can change which is lowest.", "r²SCAN can give a metal moments that are too large, or that the real one lacks, and can choose the wrong order."], "caution": "The crystal's structure or ground state is in some doubt; see the notes after the results.", "structure": {"cell": {"a": 5.069, "c": 9.203}, "sites": [["Ag", "2b", 0, 0, 0], ["Cr", "2c", "1/3", "2/3", 0.25], ["Ir", "2d", "2/3", "1/3", 0.25], ["O", "12i", -0.0052, 0.3726, 0.6375]], "relaxed_in": "r²SCAN", "starting_structure": "a calculated one from the Alexandria database"}, "values": {"plasma_frequency_eV": 1.33, "rms_fermi_velocity_1e5_m_per_s": 1.26, "resistivity_times_mean_free_path_1e-16_ohm_m2": 38.5, "lowest_plasma_frequency_eV": 1.16, "highest_plasma_frequency_eV": 1.4, "resistivity_times_mean_free_path_along_best_axis_1e-16_ohm_m2": 35.3, "resistivity_times_mean_free_path_along_worst_axis_1e-16_ohm_m2": 47.3}, "ground_state": {"method": "r²SCAN", "program": "dft", "energy_above_hull_meV_per_atom": 131, "magnetic_order": "antiferromagnetic"}, "notes_on_the_results": {"notes": ["The plasma frequency is 1.40 eV in the ab plane and 1.16 along c, with a root mean square of 1.33. On their own k-mesh, these sums have 0.48 states per eV and atom at the Fermi level.", "The resistivity times λ is 35.3 × 10⁻¹⁶ Ω m² in the ab plane and 47.3 along c, with a harmonic mean of 38.5.", "The remaining notes are on the crystal's structure and ground state.", "In its magnetic order, a distortion strains the crystal by up to 1.8% and shifts atoms by up to 0.06 Å, which is averaged out in the structure that is given."]}, "run_times": {"this_property": ["r²SCAN single point with band energies, 14 runs (36 atoms, 224 k-points, spin-polarised): from 97 s (bands at 160 k-points) to 3.4 min (bands at 272 k-points) on 16 vCPUs (AMD EPYC), summing to 36 min.", "BoltzTraP2, band interpolation and Boltzmann transport, 4 runs (36 atoms, 24 bands): from 5 s (64 irreducible k-points) to 8 s (1,089 irreducible k-points) on 4 vCPUs, summing to 25 s.", "Together these used 9.6 vCPU-hours."]}}